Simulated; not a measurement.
{"formula": "MgBeO2", "space_group": "Pna2_1", "property": "self-trapping of a carrier as a small polaron", "of": {"carrier": "electron"}, "method": {"name": "r²SCAN supercell at one k-point, searched from several distortions in PBEsol, with the carrier's self-interaction avoided by taking its energy from an orbital of the distorted, neutral cell and its forces from a run with a twentieth of it", "program": "VASP 6.6.1, with our DFT code for the permittivities", "known_error": "In 34 cases in oxides and halides, of which only three were free holes, it agreed with measurement on whether a carrier traps itself."}, "notes": ["A starting distortion around a single atom was calculated for Mg, and for no other element.", "The remaining notes are on the crystal's structure and ground state.", "The gap in r²SCAN is typically 20 to 30% too narrow, by our tests."], "values": {"trapping_energy_eV": 0.0}, "structure": {"cell": {"a": 5.135, "b": 6.017, "c": 4.679}, "sites": [["Mg", "4a", 0.099, 0.1213, 0], ["Be", "4a", 0.0703, 0.6247, 0.0152], ["O", "4a", 0.0468, 0.5982, 0.3634], ["O", "4a", 0.1083, 0.1504, 0.4261]], "relaxed_in": "r²SCAN", "starting_structure": "a calculated one from the Alexandria database"}, "ground_state": {"method": "r²SCAN", "program": "our DFT code", "energy_above_hull_meV_per_atom": 103, "magnetic_order": "none"}, "notes_on_the_results": {"notes": ["The supercell has 128 atoms, and its images lie 11.1 Å apart. In that cell, at one mean-value k-point, away from Γ, VASP relaxed two starting distortions with PBEsol, in which none bound the electron, and then the likeliest of them with r²SCAN. In r²SCAN, at that k-point, the undistorted cell's lowest empty orbital is 63% on O, 30% on Mg and 7% on Be, counting only what lies within spheres about the atoms, which would miss much of it if it is s-like.", "No self-trapped electron was found. From the likeliest starting structure it spread too far to count as localised in both functionals, even when the forces that it exerts on the atoms were artificially increased. So the trapping energy is given as 0. A large polaron, wider than the cell, isn't ruled out."]}, "run_times": {"this_property": ["Our DFT code, r²SCAN single point (16 atoms, 72 k-points): 13 s on 4 vCPUs (Intel Xeon).", "Our DFT code, r²SCAN DFPT Γ-point phonons, permittivity and Born charges with their ground state (16 atoms, 72 k-points, further k-points of its own for the field's response): 23 s on 16 vCPUs (AMD EPYC)."]}}